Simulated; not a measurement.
{"property": "XPS core-level shifts at a defect", "host": "4H-SiC", "formula": "SiC", "space_group": "P6_3mc", "defect": "O on a site of C next to O on a site of C", "symbol": "O_C–O_C(0)", "charge": 0, "series": ["Core-level shifts of O in 4H-SiC", "Core-level shifts of the host's atoms around a guest on a site of C next to O on a site of C in 4H-SiC"], "method": "Every value is calculated by DFT, and not measured, in the plane-wave PAW program VASP 6.6.1. The cell has 160 sites, on a lattice from r²SCAN in our DFT code, with one mean-value k-point, a cutoff of 410 eV and the PAW files C, O and Si_GW. The start is the lowest state of this charge in an earlier search of many sites, shapes and spins, in r²SCAN and HSE06. Its relaxation is in the meta-GGA r²SCAN, as a closed shell. That state's bonds, charges and core levels are used to choose at most three atoms, within 5.5 Å of the defect. On that structure, r²SCAN, the screened hybrid HSE06 and the GGA PBEsol give each one's binding energy as the difference of two total energies (ΔSCF), without and with a whole core hole. Its electron leaves the cell, the valence electrons relax, and the atoms and the other core electrons are held. The hole has no spin, and there is no spin–orbit coupling. Such an energy holds a constant of the PAW file, so only its shift is given, from a reference in the same supercell. Our own code aligns each cell with the perfect one by its far atoms' core levels, and takes out the potential of a charged defect's images, as Kumagai and Oba's point charges (Phys. Rev. B 89, 195205) in the crystal's calculated static permittivity. Bader charges are from critic2, with the smooth valence density summed in the whole density's basins, so they can differ from all-electron ones. The warm-ups start from neutral atoms' density, which in a charged cell draws a harmless warning from VASP's mixer (BRMIX).", "definitions": "A positive shift is to a higher binding energy. It's that between two peaks of one sample, with one Fermi level, in the limit of few defects. A defect that moves the Fermi level also moves all the peaks together, which isn't counted. A charged defect's own potential is counted, with no screening by free carriers or by a nearby defect of the other sign. The initial-state part is from the Kohn–Sham core level in the ground state, and the screening part is the rest, which is negative where the electrons screen the hole better than at the reference. The final state is the one that an SCF with a closed shell reached, and there are no satellites, widths or intensities. Few atoms lie beside a dilute defect, so a shift doesn't show that its peak could be seen. A small v is a vacancy.", "lab_check": "This method missed its lab check, whose mark was a mean miss of 25%. On 36 shifts of a host's atom with one or two known bonds changed, r²SCAN's mean miss was 0.63 eV, or 56% of the measured shifts' mean size (59% in HSE06 and 52% in PBEsol). Of the 34 that were measured at 0.3 eV or more, it gave 33 the right sign and 1 almost no shift, but it gave the smaller shift of Si–H in silicon the wrong sign. All are lines of O, C, Si, Ge or As, so no metal's line was checked, and none was measured at a lone defect in a bulk crystal. They are of the same bond at a surface, at an interface or in a film, where its strain, screening and charge differ. Our shift was too large in 13 of the 14 where our defect was charged (mostly O–H), and too small in 15 of the 22 where it was neutral. On 6 shifts between two forms of a guest, mostly in heavily doped or implanted samples, r²SCAN's mean miss was 2.55 eV (89%), with every sign right. Most of that miss is from two shifts in SiO₂ between forms of opposite charge, which it made about 2.5 times too large.", "known_error": "In our tests in r²SCAN, a cell about twice as large moved 35 shifts at 16 charged defects by a mean 0.02 eV (1.5% of their mean size) and at most 0.08, and 12 shifts at 6 neutral ones by a mean 0.04 eV (6%) and at most 0.15, at a deep defect in silicon. A cutoff of 600 eV with harder PAW files for the light elements moved 20 shifts by a mean 0.01 eV (0.7%). Like atoms' core levels in the perfect cells differ by up to 0.04 eV, and mostly by under 0.01, so a shift of under 0.1 eV means little. Searching 61 defects again, with three times the random moves, found a lower state at 7 of their 183 stable charges (4%).", "notes": ["In our tests on a few gas molecules, the frozen core of this PAW file for Si made Si 2p shifts about 10% larger than all-electron ΔSCF's in PySCF with bonds to F or Cl, and about 20% with bonds to O."], "lines": [{"line": "O 1s", "atom": "O1", "which": "the defect's own O", "neighbours_in_r²SCAN": "3 Si at 1.78 to 1.88 Å", "Bader_charge_in_r²SCAN_e": -1.67, "against": "the line of O_C(+2) in the same crystal", "shift_eV": {"r²SCAN": -1.27, "HSE06": -1.28, "PBEsol": -1.22}, "agreement_between_methods": "The three methods agree on the sign. They span 0.06 eV, or 5% of their mean size.", "parts_in_r²SCAN_eV": {"initial_state": -1.88, "screening": 0.61}, "alignment_and_images_included_in_r²SCAN_eV": -0.66, "reference_sites_in_r²SCAN": [{"neighbours": "4 Si at 2.00 to 2.02 Å", "Bader_charge_e": -1.66}], "shift_in_r²SCAN_in_a_cell_of_320_sites_eV": -1.25}, {"line": "O 1s", "atom": "O2", "which": "the defect's own O", "neighbours_in_r²SCAN": "2 Si at 1.67 to 1.72 Å", "Bader_charge_in_r²SCAN_e": -1.66, "against": "the line of O_C(+2) in the same crystal", "shift_eV": {"r²SCAN": -3.02, "HSE06": -3.03, "PBEsol": -2.79}, "agreement_between_methods": "The three methods agree on the sign. They span 0.24 eV, or 8% of their mean size.", "parts_in_r²SCAN_eV": {"initial_state": -3.47, "screening": 0.45}, "alignment_and_images_included_in_r²SCAN_eV": -0.66, "reference_sites_in_r²SCAN": [{"neighbours": "4 Si at 2.00 to 2.02 Å", "Bader_charge_e": -1.66}], "shift_in_r²SCAN_in_a_cell_of_320_sites_eV": -3.01}, {"line": "Si 2p", "atom": "Si3", "which": "the Si whose bonds the defect changes most, or one of several such, which is on or near a site of its own, 1.6 Å from the nearest part of the defect", "neighbours_in_r²SCAN": "1 O at 1.67 Å, 2 C at 1.87 to 1.89 Å and 1 Si at 2.33 Å", "Bader_charge_in_r²SCAN_e": 1.89, "against": "the line of Si on the same kind of site in the perfect crystal", "shift_eV": {"r²SCAN": -0.41, "HSE06": -0.4, "PBEsol": -0.35}, "shift_from_the_mean_line_of_all_its_sites_eV": {"r²SCAN": -0.43, "HSE06": -0.42, "PBEsol": -0.37}, "agreement_between_methods": "The three methods agree on the sign. They span 0.06 eV, or 16% of their mean size.", "parts_in_r²SCAN_eV": {"initial_state": -0.21, "screening": -0.2}, "alignment_and_images_included_in_r²SCAN_eV": 0.01, "reference_sites_in_r²SCAN": [{"is_this_atom's": true, "share": 0.5, "neighbours": "4 C at 1.88 to 1.89 Å", "Bader_charge_e": 2.74, "shift_from_the_mean_eV": -0.02}, {"share": 0.5, "neighbours": "4 C at 1.89 to 1.90 Å", "Bader_charge_e": 2.73, "shift_from_the_mean_eV": 0.02}], "shift_in_r²SCAN_in_a_cell_of_320_sites_eV": -0.43}], "structure_in_r²SCAN": {"shape": "One O lies 0.46 Å from a 4-fold site of C, with 3 Si at 1.78 to 1.88 Å. One O lies between the sites, with 2 Si at 1.67 to 1.72 Å. A 4-fold site of C is empty, 3.48 Å from the O and 1.34 Å from the O. Those two atoms are 2.37 Å apart. Of the host's other atoms, these have drawn together: Si–Si from 3.08 to 2.33 Å. The empty site of C is of kind 1 of 2, which has 4 Si at 1.88 to 1.90 Å in the perfect crystal. The site of C that holds O is of kind 1 of 2, which has 4 Si at 1.88 to 1.90 Å in the perfect crystal.", "largest_force_eV_per_Å": 0.02, "triplet_above_the_closed_shell_at_this_structure_and_k_point_eV": 1.11, "nearest_and_most_shifted_atoms": {"columns": "atom, x, y and z (Å from the defect's middle), Bader charge (e), and initial-state shift (eV; C 1s, O 1s and Si 2p) from its own site in the perfect crystal, or for one of the defect's own atoms from its reference", "rows": ["O1 1.920 -0.077 -0.225 -1.67 -1.88", "O2 -0.367 0.304 0.283 -1.66 -3.47", "Si3 -0.641 -1.272 0.768 +1.89 -0.21", "Si4 -1.379 1.657 0.602 +2.78 +0.66", "Si5 3.157 -1.102 0.548 +2.82 +0.91", "Si6 1.557 -0.213 -2.005 +2.80 +0.93", "Si7 -2.967 -1.235 0.587 +2.05 -0.36", "Si8 -1.645 -0.282 -1.928 +1.84 -0.57", "Si9 1.505 1.592 0.538 +2.81 +1.18", "C10 0.061 2.604 -0.084 -2.73 -0.26", "C11 -0.049 -1.144 2.538 -2.77 -0.24", "C12 4.653 -0.218 -0.063 -2.74 +0.07", "C13 3.073 2.442 -0.055 -2.72 +0.06", "C14 -1.546 1.554 2.463 -2.73 +0.05", "C15 3.072 -1.111 -2.582 -2.74 +0.18", "Si16 -0.020 0.641 3.094 +2.74 +0.01", "C17 -3.015 2.393 -0.050 -2.69 +0.34", "C18 3.037 -1.096 2.413 -2.73 +0.32"]}, "references": {"O_C(+2)": "One O lies on a 4-fold site of C, with 4 Si at 2.00 to 2.02 Å. The site of C that holds O is of kind 1 of 2, which has 4 Si at 1.88 to 1.90 Å in the perfect crystal."}, "primitive_cell_Å": ["3.0779 0.0000 0.0000", "-1.5390 2.6655 0.0000", "0.0000 0.0000 10.0772"], "supercell_matrix": [[0, 4, 0], [2, -1, -1], [-5, -2, 0]], "nearest_image_Å": 12.3}, "run_times": ["r²SCAN relaxation in VASP, with core levels and a triplet's single point, 2 runs (160 atoms): 511 to 726 s each on 16 vCPUs (AMD EPYC, Intel Xeon).", "r²SCAN relaxation of the perfect cell in VASP, with core levels and Bader charges (160 atoms): 369 s on 16 vCPUs (AMD EPYC).", "r²SCAN single point in VASP, and its Bader charges in critic2, 3 runs (160 atoms): 222 to 310 s each on 16 vCPUs (AMD EPYC).", "r²SCAN single points without a core hole and with each, in VASP, from a semilocal warm-up, 4 runs (160 atoms): 379 to 752 s each on 16 vCPUs (AMD EPYC).", "HSE06 single point without a core hole, in VASP, from a semilocal warm-up, 3 runs (160 atoms): 651 to 713 s each on 16 vCPUs (AMD EPYC).", "HSE06 single point with a core hole, in VASP, from a semilocal warm-up, 8 runs (160 atoms): 397 to 757 s each on 16 vCPUs (AMD EPYC).", "PBEsol single points without a core hole and with each, in VASP, from a semilocal warm-up, 4 runs (160 atoms): 113 to 269 s each on 16 vCPUs (AMD EPYC).", "PBEsol single point without a core hole, in VASP, from a semilocal warm-up (160 atoms): 72 s on 16 vCPUs (AMD EPYC).", "r²SCAN relaxation in VASP, with core levels and a triplet's single point, 2 runs (320 atoms): 1,336 to 1,596 s each on 32 vCPUs (AMD EPYC).", "r²SCAN relaxation of the perfect cell in VASP, with core levels (320 atoms): 300 s on 32 vCPUs (Intel Xeon).", "r²SCAN single points without a core hole and with each, in VASP, from a semilocal warm-up, 4 runs (320 atoms): 697 to 1,144 s each on 32 vCPUs (AMD EPYC, Intel Xeon)."]}